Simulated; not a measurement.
{"formula": "CaGeIrO6", "space_group": "P-31c", "property": "orbital make-up of the electronic states", "method": {"name": "r²SCAN, with Löwdin's projections of the states", "program": "our DFT code", "known_error": "In our tests on 61 crystals, our DFT code and VASP agreed within 0.05 eV on a centre and 1 point on a share nine times in ten, but another choice of orbitals often changes a share by 10 to 60% of itself, and typically moves a centre by 0.1 eV, or by 0.3 for an early metal's d and 0.7 for a metal's p."}, "notes": ["Our DFT code projects the states on free atoms' orbitals, made orthogonal by Löwdin's method, and our own script averages over energy, so counts and shares are approximate.", "A shell's centre is the mean energy of the middle 80% of its filled states, over all its element's atoms, and its marks are the means around their 10% and 90% points. Its count includes its share of the bonds, so a formally empty shell has one too.", "What a shell has below the lowest energy that is counted, as in the 2s bands of N, O and F, is left out, so its count can be short.", "Energies are from the valence-band top, and states are counted down to −12 eV, or −17 for Ge 4s. A shell may have gaps between its marks, so its centre is a mean and needn't be a level. Weight in a distant band can pull a mark far out, and the centre too.", "The shares of the highest filled and the lowest empty state are means over any states that are degenerate with them. Those within 0.3 eV can differ, since a flatter band nearby can outweigh that state.", "The rest of the states lies in shells that aren't named, such as most elements' outer s, or in no orbital, as between the atoms. Most metals' empty p shells aren't projected on, so their neighbours' counts and shares take in part of that weight.", "The empty d shell of Ca is projected on for the shares, and not for the counts.", "The d shell of Ca is wide enough to take in part of the neighbours' states, so its weight in the filled states can be too high.", "These states are calculated without spin–orbit coupling, which would split Ir 5d.", "The remaining notes are on the crystal's structure and ground state.", "The magnetic orders were compared without spin–orbit coupling, which is strong on Ir, and can change which is lowest.", "r²SCAN can choose the wrong magnetic order, or give one to a crystal that really has none."], "caution": "The crystal's structure or ground state is in some doubt; see the notes after the results.", "structure": {"cell": {"a": 5.053, "c": 10.042}, "sites": [["Ca", "2b", 0, 0, 0], ["Ge", "2c", "1/3", "2/3", 0.25], ["Ir", "2d", "2/3", "1/3", 0.25], ["O", "12i", 0.0046, 0.3711, 0.1462]], "relaxed_in": "r²SCAN", "starting_structure": "a calculated one from the Alexandria database"}, "values": {"filled_shells": {"Ge 4s": {"electrons_per_atom": 0.6, "centre_eV": -7.56, "lower_mark_eV": -8.4, "upper_mark_eV": -3.8}, "Ge 4p": {"electrons_per_atom": 0.9, "centre_eV": -5.07, "lower_mark_eV": -6.9, "upper_mark_eV": -2.3}, "Ir 5d": {"electrons_per_atom": 6.0, "centre_eV": -4.8, "lower_mark_eV": -7.0, "upper_mark_eV": -0.5}, "O 2p": {"electrons_per_atom": 4.9, "centre_eV": -3.16, "lower_mark_eV": -6.5, "upper_mark_eV": -1.0}}, "shares_within_0.3_eV_of_the_valence_band_top_percent": {"O 2p": 62, "Ir 5d": 34, "Ca 3d": 1, "Ge 4p": 1, "the rest": 2}, "shares_within_0.3_eV_of_the_conduction_band_bottom_percent": {"Ir 5d": 49, "O 2p": 45, "Ge 4s": 1, "Ca 3d": 1, "Ge 4p": 1, "the rest": 2}, "shares_of_the_highest_filled_state_percent": {"O 2p": 65, "Ir 5d": 33, "Ca 3d": 1, "the rest": 1}, "shares_of_the_lowest_empty_state_percent": {"Ir 5d": 50, "O 2p": 43, "Ge 4s": 2, "Ca 3d": 2, "Ge 4p": 1, "the rest": 2}}, "ground_state": {"method": "r²SCAN", "program": "our DFT code", "energy_above_hull_meV_per_atom": 12, "magnetic_order": "antiferromagnetic", "kind_of_order_is_decided_in_this_method": false}, "notes_on_the_results": {"notes": ["The remaining notes are on the crystal's structure and ground state.", "The magnetic order is undecided, since the states that were compared may fill their orbitals differently.", "Without a U, the gap in r²SCAN of a compound with moments on an open d shell can be several times too narrow."]}, "run_times": {"this_property": ["Our DFT code, r²SCAN single point with density of states, 2 runs (36 atoms, 72 k-points, 462-point k-mesh for the density of states, spin-polarised): 1.9 to 2.0 min each on 16 vCPUs (AMD EPYC).", "Of these, the runs added for the analysis of the shells (methods run: r²SCAN) used 32 vCPU-minutes.", "Of these, the runs added for the analysis of the band edges (methods run: r²SCAN) used 30 vCPU-minutes.", "A calculation may also rest on runs that weren't added for it."]}}